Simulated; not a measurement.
{"formula": "Cs2Ba3(P2O7)2", "space_group": "P2_12_12_1", "property": "relaxed structure and ground state", "method": {"name": "r²SCAN0", "program": "dft", "in_general": "The crystal is relaxed with density functional theory in a plane-wave PAW code, using r²SCAN0, a hybrid of r²SCAN with a quarter of exact exchange, with spin. DFT starts from a learned potential's guess (PET-MAD or PET-OMat) where that lies near the starting structure, and from the starting structure too where the guess goes far. A few collinear magnetic orders are tried wherever a moment survives, and the relaxation keeps the starting symmetry unless such an order lowers it. All this is at 0 K, for perfectly ordered crystals, without zero-point energy, spin–orbit coupling, a Hubbard U or long-range dispersion forces. Here r²SCAN relaxes each crystal first and searches its magnetic orders. r²SCAN0 then relaxes it again on a coarser k-mesh, and its energy is corrected to the usual mesh by the change that r²SCAN shows between the two. In HSE06, where we tested it, that leaves an error of about 2 meV per atom in an insulator, and up to 20 in a metal. Where both functionals give a crystal no moments and a gap of over 0.15 eV, and r²SCAN shows that the coarser mesh displaces its structure, that is corrected in the same way."}, "structure": {"cell": {"a": 8.981, "b": 9.612, "c": 18.722}, "sites": [["Cs", "4a", 0.0825, 0.1944, 0.1269], ["Cs", "4a", 0.2285, 0.666, 0.8283], ["Ba", "4a", 0.0651, 0.0311, 0.5079], ["Ba", "4a", 0.0842, 0.1472, 0.8854], ["Ba", "4a", 0.2499, 0.6673, 0.163], ["P", "4a", 0.019, 0.8732, 0.011], ["P", "4a", 0.1068, 0.9564, 0.7141], ["P", "4a", 0.1198, 0.9563, 0.295], ["P", "4a", 0.2155, 0.5893, 0.4935], ["O", "4a", 0.002, 0.4832, 0.7255], ["O", "4a", 0.0324, 0.3075, 0.558], ["O", "4a", 0.0354, 0.488, 0.2297], ["O", "4a", 0.0457, 0.7659, 0.0681], ["O", "4a", 0.0893, 0.8149, 0.6812], ["O", "4a", 0.1144, 0.0726, 0.6599], ["O", "4a", 0.117, 0.7144, 0.5044], ["O", "4a", 0.1173, 0.4656, 0.4585], ["O", "4a", 0.1481, 0.994, 0.3725], ["O", "4a", 0.144, 0.9762, 0.001], ["O", "4a", 0.1663, 0.3907, 0.937], ["O", "4a", 0.1758, 0.8104, 0.2804], ["O", "4a", 0.2199, 0.4662, 0.0622], ["O", "4a", 0.2284, 0.0576, 0.2497]], "relaxed_in": "r²SCAN0", "starting_structure": "a measured one from the Crystallography Open Database", "before_relaxation": {"space_group": "P2_12_12_1", "cell": {"a": 9.017, "b": 9.606, "c": 18.689}, "sites": [["Cs", "4a", 0.0827, 0.1917, 0.1283], ["Cs", "4a", 0.2325, 0.6683, 0.8304], ["Ba", "4a", 0.0671, 0.0263, 0.5092], ["Ba", "4a", 0.0837, 0.147, 0.8845], ["Ba", "4a", 0.2485, 0.6662, 0.163], ["P", "4a", 0.0193, 0.8733, 0.0101], ["P", "4a", 0.1033, 0.9589, 0.7141], ["P", "4a", 0.1192, 0.9559, 0.2944], ["P", "4a", 0.2122, 0.5924, 0.4945], ["O", "4a", 0.0076, 0.4829, 0.7265], ["O", "4a", 0.0327, 0.3072, 0.5587], ["O", "4a", 0.0329, 0.4915, 0.2318], ["O", "4a", 0.0467, 0.7639, 0.0676], ["O", "4a", 0.0872, 0.817, 0.68], ["O", "4a", 0.1141, 0.0754, 0.6603], ["O", "4a", 0.1149, 0.7193, 0.5041], ["O", "4a", 0.1158, 0.4661, 0.4591], ["O", "4a", 0.1437, 0.9924, 0.3729], ["O", "4a", 0.1456, 0.9754, 0.0007], ["O", "4a", 0.1679, 0.3882, 0.9384], ["O", "4a", 0.1747, 0.8087, 0.2803], ["O", "4a", 0.225, 0.4612, 0.0643], ["O", "4a", 0.2344, 0.0559, 0.2519]]}}, "values": {"volume_Å3_per_atom": 17.57, "density_g_per_cm3": 4.22, "formation_energy_eV_per_atom": -2.903, "band_gap_eV": 7.72, "least_direct_gap_eV": 7.72, "magnetic_order": "none"}, "measured": ["The calculation began from the structure of COD 7037898 (Li et al., Dalton Transactions, 2016, doi:10.1039/c5dt05026j)."], "notes_on_the_results": {"notes": ["Relaxed Cs₂Ba₃(P₂O₇)₂: space group P2_12_12_1, 92 atoms in the primitive cell, 17.57 Å³ per atom, 4.22 g/cm³", "Neighbours: Cs1 has 11 O at 2.96 to 3.65 Å and 5 P at 3.43 to 3.82 Å [1 more O at 3.79 Å]. Cs2 has 10 O at 3.06 to 3.55 Å [1 more O at 3.82 Å]. Ba1 has 8 O at 2.62 to 3.08 Å. Ba2 has 7 O at 2.57 to 2.95 Å [3 more O at 3.59 to 3.63 Å]. Ba3 has 7 O at 2.68 to 2.90 Å [distorted BaO₇ pentagonal bipyramid]. P1, P2 and P4 have 4 O at 1.50 to 1.63 Å. P3 has 4 O at 1.50 to 1.62 Å and 1 Cs at 3.43 Å. O1, O2, O4, O6, O10, O11 and O13 have 1 P at 1.51 to 1.52 Å, 2 Ba at 2.62 to 2.94 Å and 1 Cs at 3.13 to 3.51 Å. O3 has 1 P at 1.50 Å, 1 Ba at 2.87 Å and 3 Cs (1 at 3.18, 1 at 3.44 and 1 at 3.50 Å). O5 has 1 P at 1.50 Å, 1 Ba at 2.57 Å and 2 Cs at 3.12 and 3.35 Å. O7 has 1 P at 1.51 Å, 2 Ba at 2.82 and 3.08 Å and 2 Cs at 3.05 and 3.65 Å. O8 and O14 have 2 P at 1.62 to 1.63 Å (132 to 135° apart) and 2 Cs at 2.96 to 3.26 Å. O9 has 1 P at 1.52 Å, 2 Ba at 2.67 and 2.77 Å and 2 Cs at 3.55 Å. O12 has 1 P at 1.51 Å, 2 Ba at 2.68 and 2.95 Å and 1 Cs at 3.10 Å. The shortest Ba–P distance is 3.30 Å.", "Formation energy: −2.903 eV per atom, from bcc Cs (space group Im-3m), bcc Ba (space group Im-3m), black P (space group Cmce; measured enthalpies usually start from red P or else from white P, which lies higher) and O₂ molecules.", "Magnetism: no moments.", "r²SCAN had relaxed the crystal to 17.77 Å³ per atom.", "Band gap (r²SCAN0): 7.72 eV, direct, at Γ. The valence bands are as high at the zone-boundary point k = (0, 0, 0.5), to within 0.01 eV. On this structure r²SCAN's gap is 5.59 eV, and direct. Here k is in the reciprocal axes of the conventional cell."]}, "run_times": {"this_calculation": ["The learned potential PET-MAD, first guess at the structure, which DFT may not use (92 atoms): 31 s on 4 vCPUs (AMD EPYC).", "r²SCAN single point, 4 runs (92 atoms): from 14 s (4 k-points) to 86 s (24 k-points) on 16 vCPUs, summing to 3.4 min.", "r²SCAN relaxation (92 atoms, 8 k-points, 6 steps): 53 s on 16 vCPUs (AMD EPYC).", "r²SCAN0 relaxation (92 atoms, 4 k-points, 7 steps): 6.5 min on 32 vCPUs (Intel Xeon).", "r²SCAN single point with band energies, 2 runs (92 atoms, 8 k-points): 72 s (bands at 28 k-points) and 4.2 min (bands at 9 k-points) on 16 vCPUs.", "r²SCAN0 single point with band energies (92 atoms, 4 k-points, bands at 1 k-point): 3.6 min on 32 vCPUs (Intel Xeon).", "Together these used 8.0 vCPU-hours."]}}